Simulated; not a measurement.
{"material": "P6₄22 TaSi₂(10-10) on Pm-3m ScAl₃(110)", "family": "joints between two conductors", "design": {"substrate": "ScAl3", "film": "TaSi2", "fit": 1}, "method": "One abrupt interface between two stoichiometric slabs in vacuum, at 0 K, with the film strained to the substrate. Indices are on the axes of each space group's standard setting. Each crystal was relaxed beforehand in r²SCAN+rVV10 in VASP. The learned potential PET-MAD ranked its faces and endings, and with D3 chose the arrangement, and but for magnetic metals and some other magnets set the film's thinning and inner displacements and each slab's far face, which DFT holds as they are. r²SCAN+rVV10 in our DFT code (PAW, 480 eV, dipole correction) relaxed up to 6 Å on each side of the interface, and the same atoms of each slab alone, for up to three pairs of endings. The values are those of the pair with the highest work of separation less the cost of its two cuts, which is the potential's less what the bare slabs gain in DFT.", "check_against_measurements": {"summary": "The works were compared with published values for 30 pairs. The 6 pairs of solid elements, whose values rest on estimated surface energies, were 0.27 J/m² off (root mean square), but the 24 of a metal on a carbide, nitride or boride, mostly measured as liquid drops and then raised by 28% (the median by which the solid metals' calculated surface energies exceed their liquids' measured surface tensions), were 1.3 J/m² too high on average, and their differences hardly beat predicting none (1.15 against 1.26 J/m²). The work functions of 41 faces, nearly all of elements, were 0.31 eV off, and 0.11 eV too low on average. Works between other compounds, and the distance, are unchecked. About a fifth of the library was added after this comparison: most of its magnets, ordered alloys and semimetals, every crystal of over 24 atoms, and those with Pr, Nd or a noble gas.", "properties": {"work of separation": {"bar": "missed, with an error in a change of 1.18 J/m², against a bar of 0.45 and 1.44 for predicting no change", "least_change_taken_as_resolved": "1.45 J/m²"}, "contact potential": {"bar": "missed, with an error in a change of 0.41 eV, against a bar of 0.30 and 0.82 for predicting no change", "least_change_taken_as_resolved": "0.45 eV"}}}, "warnings": ["Nothing tests how far the two crystals would react in time, or whether this interface could be grown. Other faces, endings or oxygen contents can give very different values."], "caution": "Some of these results are doubtful; see the notes after them.", "substrate": {"formula": "ScAl3", "space_group": "Pm-3m", "lattice_lengths_A": [4.079, 4.079, 4.079], "face": "(110)", "cells_in_the_ending": 1, "outer_planes_before_relaxing": "ScAl, Al₂ at 1.4 Å, ScAl at 2.9 Å", "on_the_relaxed_bare_face": "each element's outermost atom lies at a depth of 0.0 Å for Sc and 0.0 Å for Al", "bare_work_function_eV": 3.6}, "film": {"formula": "TaSi2", "space_group": "P6_422", "lattice_lengths_A": [4.767, 4.767, 6.553], "face": "(10-10)", "cells_in_the_ending": 1, "outer_planes_before_relaxing": "Ta, Si₂ at 0.7 Å, Si at 1.3 Å, Ta₂ at 2.1 Å", "on_the_relaxed_bare_face": "each element's outermost atom lies at a depth of 0.0 Å for Ta and 0.4 Å for Si", "note": "The lattice lengths are the unstrained crystal's, and the bare levels the strained film's.", "bare_work_function_eV": 3.8}, "fit": "3 cells of TaSi₂(10-10) on 4 of ScAl₃(110), with [1-21-3] along [001], in 94.1 Å² and 145 atoms; the film is strained by +1.7% and −1.2% in the plane and +0.0% along its normal", "values": {"work_of_separation_J_per_m2": 2.99, "shortest_distance_across_A": 2.44, "contact_potential_eV": 0.2}, "standard_errors": {"work_of_separation_J_per_m2": 0.04, "contact_potential_eV": 0.25, "shortest_distance_across_A": 0.03}, "definitions": {"work_of_separation_J_per_m2": "The energy to part the interface into two relaxed slabs, with the film still strained.", "shortest_distance_across_A": "The shortest distance between an atom of the substrate and one of the film.", "contact_potential_eV": "The film's work function less the substrate's, on the bare faces that join.", "standard_errors": "Rough allowances for tied endings, a field in a slab, charge in r²SCAN's bands or a semimetal's gap on the k-mesh. They aren't statistical, and leave out the method's own error."}, "search": ["the learned potential PET-MAD, with D3's dispersion, relaxed 32 placings of 4 pairs of endings, and has a work of separation of 3.28 J/m² for this one", "ScAl₃ ends, before relaxing and in one cell of its face, in ScAl, Al₂ at 1.4 Å, ScAl at 2.9 Å", "TaSi₂ ends, before relaxing and in one cell of its face, in Ta, Si₂ at 0.7 Å, Si at 1.3 Å, Ta₂ at 2.1 Å", "TaSi₂ is chiral, and the search may have laid it in either hand"], "other_endings": ["in the same DFT with ScAl₃ ending in Al₂, ScAl at 1.4 Å, Al₂ at 2.9 Å, which ranks 0.09 J/m² behind: contact potential −0.31 eV and work of separation 2.90 J/m², with a bare work function of 4.11 eV for ScAl₃ and Si–Al nearest across (its joined cell's furthest atom, of Al, moved 2.07 Å; less sure, for a rearranged joined cell)", "in the same DFT with TaSi₂ ending in Si₂, Si at 0.7 Å, Ta₂ at 1.4 Å, Si at 2.2 Å, which ranks 0.32 J/m² behind: contact potential +0.88 eV and work of separation 2.66 J/m², with a bare work function of 4.48 eV for TaSi₂ and Si–Al nearest across (its joined cell's furthest atom, of Si, moved 1.08 Å)", "another pair of endings ties with the first, in this ranking or in the potential's alone, so its values could have come first"], "bonding": "shortest distance across 2.44 Å (Si–Al, the film's atom first); contacts within 1.17 times their covalent radii and 0.7 Å of both atoms' shortest: Si–Al 8.5 per nm² at 2.44–2.62 Å, Si–Sc 11.7 per nm² at 2.59–3.23 Å, Ta–Al 11.7 per nm² at 2.74–3.18 Å, Ta–Sc 5.3 per nm² at 2.92–3.26 Å", "structure": {"cell_A": [[8.159, 0.0, 0.0], [0.0, 11.538, 0.0], [0.0, 0.0, 35.84]], "symbols": "Al Al Sc Al Al Al Sc Al Al Al Sc Al Al Al Sc Al Al Al Sc Al Al Al Sc Al Al Al Sc Al Al Al Sc Al Al Al Sc Al Al Al Sc Al Al Al Sc Al Al Al Sc Al Al Al Sc Al Al Al Sc Al Al Al Sc Al Al Al Sc Al Si Si Si Ta Ta Si Si Si Ta Si Si Si Ta Ta Si Si Si Ta Si Si Si Ta Ta Si Si Si Ta Si Si Si Ta Ta Si Si Si Ta Si Si Si Ta Ta Si Si Si Ta Si Si Si Ta Ta Si Si Si Ta Si Si Si Ta Ta Si Si Si Ta Si Si Si Ta Ta Si Si Si Ta Si Si Si Ta Ta Si Si Si Ta", "substrate_atoms": 64, "positions_from_the_learned_potential_A": [[2.04, 1.38, 6.62], [2.04, 4.39, 6.62], [8.16, 2.88, 8.05], [8.15, 11.54, 7.82], [2.04, 4.34, 9.44], [2.04, 1.43, 9.44], [8.16, 0.0, 10.89], [8.16, 2.88, 10.9], [2.04, 1.42, 12.34], [2.03, 4.37, 12.36], [8.12, 2.89, 13.69], [0.04, 11.53, 13.74], [2.0, 4.26, 15.17], [2.05, 1.45, 15.25], [8.03, 0.05, 16.57], [8.12, 2.87, 16.54], [2.04, 7.14, 6.62], [2.04, 10.16, 6.62], [8.16, 8.65, 8.05], [8.15, 5.77, 7.82], [2.04, 10.11, 9.44], [2.04, 7.2, 9.44], [8.16, 5.77, 10.89], [8.16, 8.65, 10.9], [2.03, 7.21, 12.32], [2.04, 10.09, 12.35], [0.08, 8.66, 13.96], [8.08, 5.77, 13.83], [2.14, 10.25, 15.24], [2.05, 6.95, 15.04], [8.14, 5.74, 16.77], [1.59, 8.42, 17.16], [6.12, 1.38, 6.62], [6.12, 4.39, 6.62], [4.08, 2.88, 8.05], [4.07, 11.54, 7.82], [6.12, 4.34, 9.44], [6.12, 1.43, 9.44], [4.08, 0.0, 10.89], [4.08, 2.88, 10.9], [6.12, 1.44, 12.27], [6.11, 4.36, 12.34], [4.08, 2.89, 13.69], [4.08, 11.53, 13.76], [6.04, 4.34, 15.37], [6.1, 1.45, 15.03], [4.32, 11.52, 16.65], [3.96, 2.84, 16.61], [6.12, 7.14, 6.62], [6.12, 10.16, 6.62], [4.08, 8.65, 8.05], [4.07, 5.77, 7.82], [6.12, 10.11, 9.44], [6.12, 7.2, 9.44], [4.08, 5.77, 10.89], [4.08, 8.65, 10.9], [6.14, 7.23, 12.41], [6.14, 10.07, 12.36], [4.05, 8.64, 13.8], [4.12, 5.76, 13.82], [6.17, 10.06, 15.17], [6.12, 7.25, 15.4], [3.86, 5.76, 16.82], [4.42, 8.73, 16.84], [0.1, 6.92, 29.22], [1.08, 3.73, 29.22], [4.66, 5.32, 28.79], [7.12, 4.96, 28.08], [2.21, 5.7, 28.08], [3.3, 3.4, 27.44], [0.83, 3.8, 26.65], [0.33, 6.86, 26.65], [1.94, 1.48, 26.03], [7.16, 5.05, 25.38], [2.16, 5.6, 25.38], [3.3, 3.41, 24.77], [0.36, 6.93, 24.01], [0.81, 3.73, 24.01], [1.93, 1.48, 23.26], [2.21, 5.68, 22.62], [7.1, 4.96, 22.69], [3.32, 3.4, 21.97], [0.41, 7.03, 21.43], [0.81, 3.67, 21.36], [4.67, 5.29, 20.64], [7.28, 5.12, 20.12], [2.1, 5.68, 19.95], [3.3, 3.54, 19.03], [0.86, 3.77, 18.61], [0.21, 7.17, 18.95], [1.96, 1.46, 18.03], [2.82, 10.76, 29.22], [3.8, 7.58, 29.22], [7.38, 9.17, 28.79], [1.69, 8.8, 28.08], [4.93, 9.54, 28.08], [6.02, 7.25, 27.44], [3.55, 7.65, 26.65], [3.05, 10.7, 26.65], [4.66, 5.33, 26.03], [1.72, 8.9, 25.38], [4.88, 9.45, 25.38], [6.02, 7.25, 24.77], [3.08, 10.77, 24.01], [3.52, 7.57, 24.01], [4.65, 5.33, 23.25], [4.91, 9.54, 22.59], [1.69, 8.84, 22.66], [6.0, 7.24, 21.96], [3.13, 10.84, 21.31], [3.47, 7.53, 21.34], [7.32, 9.14, 20.66], [1.67, 8.91, 20.03], [4.89, 9.43, 19.84], [5.91, 6.98, 18.71], [3.42, 7.5, 18.75], [2.94, 10.72, 18.67], [5.79, 4.08, 18.27], [5.54, 3.07, 29.22], [6.52, 11.43, 29.22], [1.94, 1.48, 28.79], [4.4, 1.11, 28.08], [7.65, 1.85, 28.08], [0.58, 11.09, 27.44], [6.27, 11.49, 26.65], [5.77, 3.01, 26.65], [7.38, 9.17, 26.03], [4.44, 1.21, 25.38], [7.6, 1.76, 25.38], [0.58, 11.1, 24.77], [5.8, 3.08, 24.01], [6.24, 11.42, 24.01], [7.37, 9.17, 23.26], [7.63, 1.86, 22.58], [4.4, 1.13, 22.59], [0.55, 11.1, 21.95], [5.84, 3.16, 21.24], [6.18, 11.4, 21.31], [1.95, 1.49, 20.7], [4.42, 1.24, 19.85], [7.64, 1.82, 19.86], [0.59, 11.04, 19.11], [6.32, 11.27, 18.76], [6.09, 1.72, 17.61], [7.16, 9.08, 17.78]], "relaxed_positions_A": [[2.04, 1.38, 6.62], [2.04, 4.39, 6.62], [8.16, 2.88, 8.05], [8.15, 11.54, 7.82], [2.04, 4.34, 9.44], [2.04, 1.43, 9.44], [8.16, 0.0, 10.89], [8.16, 2.88, 10.9], [2.03, 1.43, 12.35], [2.03, 4.37, 12.38], [8.12, 2.89, 13.73], [0.02, 11.54, 13.75], [1.99, 4.3, 15.19], [2.05, 1.45, 15.29], [8.01, 0.05, 16.6], [8.11, 2.88, 16.56], [2.04, 7.14, 6.62], [2.04, 10.16, 6.62], [8.16, 8.65, 8.05], [8.15, 5.77, 7.82], [2.04, 10.11, 9.44], [2.04, 7.2, 9.44], [8.16, 5.77, 10.89], [8.16, 8.65, 10.9], [2.03, 7.22, 12.33], [2.04, 10.1, 12.35], [0.05, 8.65, 13.89], [8.07, 5.77, 13.83], [2.09, 10.24, 15.2], [2.01, 7.0, 15.05], [8.13, 5.75, 16.79], [1.63, 8.49, 17.19], [6.12, 1.38, 6.62], [6.12, 4.39, 6.62], [4.08, 2.88, 8.05], [4.07, 11.54, 7.82], [6.12, 4.34, 9.44], [6.12, 1.43, 9.44], [4.08, 0.0, 10.89], [4.08, 2.88, 10.9], [6.11, 1.44, 12.29], [6.11, 4.35, 12.35], [4.07, 2.9, 13.72], [4.08, 11.54, 13.78], [6.03, 4.34, 15.37], [6.09, 1.45, 15.05], [4.29, 11.52, 16.66], [3.95, 2.87, 16.65], [6.12, 7.14, 6.62], [6.12, 10.16, 6.62], [4.08, 8.65, 8.05], [4.07, 5.77, 7.82], [6.12, 10.11, 9.44], [6.12, 7.2, 9.44], [4.08, 5.77, 10.89], [4.08, 8.65, 10.9], [6.12, 7.22, 12.4], [6.13, 10.07, 12.36], [4.05, 8.65, 13.82], [4.11, 5.76, 13.82], [6.17, 10.07, 15.18], [6.13, 7.27, 15.39], [3.89, 5.81, 16.81], [4.44, 8.73, 16.9], [0.12, 6.9, 29.36], [1.1, 3.72, 29.36], [4.68, 5.31, 28.93], [7.15, 4.94, 28.22], [2.23, 5.68, 28.22], [3.32, 3.39, 27.58], [0.86, 3.79, 26.79], [0.35, 6.84, 26.79], [1.96, 1.46, 26.18], [7.18, 5.04, 25.52], [2.18, 5.59, 25.52], [3.32, 3.39, 24.91], [0.38, 6.91, 24.15], [0.83, 3.71, 24.15], [1.95, 1.45, 23.39], [2.22, 5.67, 22.72], [7.12, 4.95, 22.79], [3.34, 3.38, 22.1], [0.41, 7.03, 21.51], [0.84, 3.63, 21.45], [4.68, 5.29, 20.74], [7.3, 5.12, 20.21], [2.12, 5.66, 20.03], [3.32, 3.49, 19.11], [0.82, 3.76, 18.66], [0.26, 7.14, 18.96], [1.95, 1.45, 18.13], [2.84, 10.75, 29.36], [3.82, 7.56, 29.36], [7.4, 9.15, 28.93], [1.71, 8.79, 28.22], [4.95, 9.53, 28.22], [6.04, 7.23, 27.58], [3.58, 7.63, 26.79], [3.07, 10.69, 26.79], [4.68, 5.31, 26.18], [1.74, 8.88, 25.52], [4.9, 9.43, 25.52], [6.04, 7.23, 24.91], [3.1, 10.76, 24.15], [3.55, 7.56, 24.15], [4.67, 5.31, 23.4], [4.93, 9.52, 22.71], [1.72, 8.83, 22.76], [6.02, 7.23, 22.07], [3.14, 10.81, 21.4], [3.51, 7.5, 21.41], [7.35, 9.16, 20.75], [1.7, 8.9, 20.11], [4.92, 9.4, 19.92], [5.93, 6.97, 18.81], [3.41, 7.49, 18.8], [2.96, 10.72, 18.73], [5.8, 4.08, 18.35], [5.56, 3.05, 29.36], [6.54, 11.41, 29.36], [1.96, 1.46, 28.93], [4.43, 1.1, 28.22], [7.67, 1.83, 28.22], [0.6, 11.08, 27.58], [6.29, 11.48, 26.79], [5.79, 2.99, 26.79], [7.4, 9.16, 26.18], [4.46, 1.19, 25.52], [7.62, 1.74, 25.52], [0.6, 11.08, 24.91], [5.82, 3.06, 24.15], [6.27, 11.4, 24.15], [7.39, 9.16, 23.39], [7.64, 1.83, 22.69], [4.43, 1.11, 22.71], [0.58, 11.09, 22.06], [5.83, 3.14, 21.29], [6.22, 11.37, 21.4], [1.98, 1.47, 20.8], [4.45, 1.23, 19.94], [7.66, 1.78, 19.93], [0.58, 11.01, 19.15], [6.31, 11.26, 18.79], [6.08, 1.72, 17.66], [7.18, 9.06, 17.8]], "largest_force_eV_per_A": 0.036}, "notes_on_the_results": {"warnings": ["The joined cell has rearranged, moving an atom of Al in ScAl₃ by 1.7 Å and an atom of Ta in TaSi₂ by 1.7 Å, and another search could end elsewhere."]}, "run_times": ["structure search with the learned potential PET-MAD and D3 (145 atoms): 421 s on 16 vCPUs (AMD EPYC).", "r²SCAN+rVV10 relaxation of a slab in our DFT code, 7 runs (64 to 145 atoms): 36 to 240 s each on 16 vCPUs (AMD EPYC, Intel Xeon).", "r²SCAN+rVV10 single point of a slab in our DFT code, 7 runs (64 to 145 atoms): 26 to 238 s each on 16 vCPUs (AMD EPYC)."]}